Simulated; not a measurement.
{"material": "amorphous SiO₂/largely crystalline HfO₂ with an oxide layer of 50% Al and 50% P", "family": "dipole layers between amorphous silica and largely crystalline hafnia", "design": {"dopant": "P", "codopant": "Al", "share": 50}, "added_cations_1e14_per_cm2": {"Al": 3.63, "P": 3.63}, "method": "Learned potentials made this structure. NEP89 quenched the two films, and PET-MAD relaxed them, and then, with every mass set to 25 u, melted the middle of the stack at 5000 K, held it at 3200 K for 4.5 ps, cooled it to 1400 K in 9 ps and then to 100 K, and relaxed it. r²SCAN at 500 eV (PAW, Γ point, dipole correction) then relaxed it for up to 12 steps, towards 0.12 eV/Å. Atoms tagged 0 stayed where the potentials put them, and those tagged 2 moved as one body. The undoped stacks' and crystalline oxides' values were calculated beforehand in the DFT code, with the same PAW files. A threshold shift is the vacuum step of a blank, which is the same stack with a layer of HfO₂, less this stack's. In trials with P alone, no chain of bonds joined the silica to the hafnia in 3 of 16 cells. The shift of such a cell is that of two separate faces with the oxide between them, and not of a bonded gate stack.", "check_against_measurements": "This method missed its check: for six elements, differences between mean shifts were 0.32 V off, where 0.25 was allowed and predicting no change gives 0.44. That supports a large change's direction, and not its size. The other quantities are unchecked. Measured with Al alone, in other stacks: +40 mV for each 10¹⁴/cm² (Suarez-Segovia et al., IEEE Electron Device Letters), and +0.12 V for 0.56 nm of its oxide (Zheng et al., IEEE Transactions on Electron Devices, 2022). No measured shift was compared for P.", "limits": "There is no silicon channel, gate metal or fixed charge, and the layer was put at the interface by hand. The potentials have no explicit long-range electrostatics. PET-MAD's energies favour large dipoles more than r²SCAN's do, so it probably exaggerates differences between layers. The slab's free faces can set its gap. The melt's height is fixed by an assumed volume for each oxide, which the added thickness mostly repeats.", "note": "This is one small glass. Its step scatters from glass to glass by 0.6 to 1.2 V, depending on the layer, so only the mean of many is a prediction. A state's shares are as the DFT code divides it among the atoms, and another division would give other shares.", "zero_of_the_shifts": "The blank only adds HfO₂ to HfO₂, which should shift nothing, yet its vacuum step lies 0.26 ± 0.05 V from that of the stack with no layer, for an unknown cause. So the zero of these shifts is unsure by about that much, and those from the blank were mostly more negative than the measured ones. This layer's mean shift is negative from the blank and positive from the stack with no layer, so the calculation doesn't show which way it moves a threshold.", "threshold_shift_of_all_cells_V": {"mean": -0.025, "standard_error": 0.11, "cells": 124, "mean_from_the_stack_with_no_layer": 0.246}, "r2SCAN": {"vacuum_step_hafnia_less_silica_eV": -1.065, "slab_gap_eV": 4.28, "highest_filled_state_shares": {"Si": 0.0, "O": 0.95, "Hf": 0.04, "Al": 0.0, "P": 0.0}, "lowest_empty_state_shares": {"Si": 0.0, "O": 0.4, "Hf": 0.6, "Al": 0.0, "P": 0.0}, "threshold_shift_V": -1.027, "largest_force_left_eV_per_angstrom": 0.064, "dopants": {"Al": {"effective_coordination_number": 3.72, "oxygen_bond_angstrom": 1.77, "share_of_its_oxygens_on_Si": 0.0, "share_of_its_oxygens_on_Hf": 0.42}, "P": {"effective_coordination_number": 3.7, "oxygen_bond_angstrom": 1.526, "share_of_its_oxygens_on_Si": 0.0, "share_of_its_oxygens_on_Hf": 0.6}}, "Si_O_Si_bridges": 48, "oxygens_on_one_Si": 0, "O_O_bonds": 0}, "structure_from_the_learned_potentials": {"cell_angstrom": [10.5, 10.5, 30.0], "elements": "Si O Si Si Si O O O O Si O O Si O O O O O Si O O Si O O Si Si O Si O Si O O O O Si O O Si O Si O O O Si Si O Si Si Si O Si O O O Si O O O O O O O O Si O O O O O Si O O O Hf Hf Hf Hf Hf Hf O Hf O Hf O O O O O Hf Hf O O O O Hf O O O Hf O O O O O Hf O O O O Hf Hf Hf Hf O O O O O O O O Hf O Hf O O O Hf O O O O Hf O O O O Hf O Hf O O Hf O Al O O O O O O P O P O O O O P O O O Al Al Al O O P", "tags": "111101100011101111100011001001100010010001111001001111000110010000110111121221211111212122211222211112121211212212112211112112211122112222221222111111111111111111111111", "positions_angstrom": [[9.313, 8.689, 12.004], [8.771, 10.197, 12.13], [6.619, 7.603, 12.157], [2.279, 7.261, 9.733], [8.864, 7.868, 6.624], [10.185, 2.025, 12.099], [1.63, 5.99, 10.518], [5.533, 2.681, 6.961], [7.373, 4.471, 6.321], [2.384, 2.802, 9.177], [3.016, 9.457, 13.028], [9.297, 3.927, 10.609], [5.065, 4.936, 11.951], [10.433, 10.126, 8.852], [4.414, 10.067, 10.823], [8.74, 1.238, 10.044], [9.356, 8.132, 10.463], [3.281, 1.727, 9.971], [8.066, 7.474, 9.693], [9.747, 3.645, 5.672], [7.304, 3.575, 8.765], [9.928, 2.061, 6.052], [6.009, 6.131, 12.515], [0.318, 8.81, 12.605], [4.35, 5.27, 9.081], [6.373, 3.944, 7.472], [2.317, 8.419, 10.853], [0.784, 9.171, 7.84], [3.167, 4.187, 8.962], [1.97, 5.563, 12.068], [0.884, 4.387, 12.34], [6.188, 0.344, 5.942], [8.029, 0.079, 7.788], [1.421, 7.861, 8.525], [0.143, 3.37, 11.31], [2.064, 2.247, 7.713], [4.922, 0.519, 8.295], [6.014, 2.005, 12.174], [10.311, 8.581, 6.703], [8.949, 4.845, 6.454], [3.718, 6.763, 9.16], [1.921, 6.899, 12.992], [8.161, 7.759, 12.709], [8.536, 4.499, 9.32], [4.616, 0.842, 9.852], [1.906, 10.106, 7.156], [2.13, 1.106, 6.58], [8.841, 1.222, 11.664], [5.07, 1.144, 6.795], [5.334, 5.141, 7.812], [4.495, 9.832, 12.423], [5.543, 8.668, 12.726], [5.791, 1.663, 10.607], [7.97, 5.889, 9.87], [7.746, 10.481, 6.182], [3.649, 1.097, 5.996], [9.071, 6.394, 5.949], [5.258, 4.955, 10.357], [5.467, 3.473, 12.48], [9.815, 1.931, 7.681], [0.899, 1.515, 5.581], [5.226, 0.749, 13.103], [9.45, 4.824, 8.011], [9.256, 0.728, 8.62], [8.181, 7.773, 8.109], [7.981, 8.925, 5.742], [3.484, 5.05, 12.255], [7.594, 1.929, 12.413], [8.751, 1.072, 5.465], [1.885, 8.426, 12.42], [6.748, 7.948, 10.54], [1.087, 3.002, 10.068], [0.367, 0.763, 18.808], [7.041, 9.126, 24.106], [5.326, 7.487, 19.223], [8.791, 6.542, 23.007], [5.289, 1.29, 23.005], [3.446, 4.881, 20.369], [5.289, 6.539, 23.008], [8.219, 7.367, 16.971], [6.945, 4.748, 20.483], [5.3, 8.967, 20.717], [8.46, 4.216, 17.851], [6.036, 2.572, 14.773], [1.788, 10.421, 24.476], [8.822, 3.794, 20.029], [0.044, 5.133, 22.528], [1.658, 6.314, 20.605], [0.04, 9.129, 24.107], [1.789, 6.54, 23.012], [0.037, 10.382, 22.523], [1.807, 9.01, 20.476], [1.72, 3.704, 20.553], [3.538, 10.378, 22.521], [0.04, 3.876, 24.109], [7.041, 2.403, 22.717], [1.788, 2.727, 24.532], [1.24, 6.311, 17.476], [8.665, 7.469, 19.192], [2.322, 1.929, 16.97], [10.466, 8.563, 18.753], [8.791, 7.978, 24.534], [1.863, 1.048, 20.864], [5.289, 10.419, 24.477], [7.137, 10.135, 20.422], [0.041, 7.659, 22.717], [7.048, 6.039, 18.976], [5.388, 1.007, 20.761], [8.788, 10.419, 24.481], [3.58, 10.043, 20.415], [8.791, 1.291, 23.006], [3.54, 9.126, 24.105], [10.479, 10.126, 20.496], [1.79, 7.98, 24.535], [3.62, 6.232, 18.917], [4.239, 0.118, 15.776], [7.042, 10.376, 22.521], [3.539, 7.652, 22.719], [5.291, 6.219, 20.886], [9.658, 5.784, 18.708], [3.693, 8.707, 18.78], [5.263, 2.288, 19.144], [0.039, 2.41, 22.714], [1.811, 2.193, 19.108], [8.798, 6.258, 20.95], [7.041, 7.653, 22.718], [8.787, 5.168, 24.478], [1.994, 7.592, 18.917], [8.798, 0.888, 20.896], [3.563, 0.835, 18.792], [5.29, 2.727, 24.531], [3.536, 5.126, 22.525], [10.456, 4.893, 20.363], [5.111, 3.681, 20.658], [7.037, 5.127, 22.523], [3.539, 2.404, 22.718], [5.288, 5.168, 24.481], [3.538, 3.875, 24.108], [8.791, 2.727, 24.534], [1.787, 1.292, 23.003], [3.513, 3.511, 18.643], [5.29, 7.978, 24.532], [7.04, 3.874, 24.106], [1.79, 5.17, 24.488], [3.227, 3.451, 16.786], [6.827, 8.33, 15.032], [4.471, 4.295, 15.797], [5.638, 7.373, 17.073], [5.26, 2.422, 17.022], [6.966, 4.345, 16.346], [7.02, 8.667, 18.967], [6.902, 7.712, 16.346], [7.075, 0.53, 16.045], [7.914, 0.859, 17.272], [9.897, 4.785, 16.379], [6.761, 3.505, 18.828], [8.591, 2.231, 17.253], [1.882, 4.385, 16.142], [5.768, 3.492, 15.973], [1.737, 9.604, 17.023], [8.83, 8.914, 20.674], [0.67, 3.903, 18.301], [3.036, 0.286, 16.975], [0.166, 9.945, 17.62], [5.603, 0.88, 15.159], [7.0, 0.786, 18.564], [8.983, 10.256, 17.252], [0.77, 4.914, 17.032]]}, "structure_after_r2SCAN": {"cell_angstrom": [10.5, 10.5, 30.0], "elements": "Si O Si Si Si O O O O Si O O Si O O O O O Si O O Si O O Si Si O Si O Si O O O O Si O O Si O Si O O O Si Si O Si Si Si O Si O O O Si O O O O O O O O Si O O O O O Si O O O Hf Hf Hf Hf Hf Hf O Hf O Hf O O O O O Hf Hf O O O O Hf O O O Hf O O O O O Hf O O O O Hf Hf Hf Hf O O O O O O O O Hf O Hf O O O Hf O O O O Hf O O O O Hf O Hf O O Hf O Al O O O O O O P O P O O O O P O O O Al Al Al O O P", "tags": "111101100011101111100011001001100010010001111001001111000110010000110111121221211111212122211222211112121211212212112211112112211122112222221222111111111111111111111111", "positions_angstrom": [[9.322, 8.665, 12.001], [8.789, 10.175, 12.118], [6.624, 7.594, 12.154], [2.275, 7.249, 9.729], [8.864, 7.868, 6.624], [10.181, 2.009, 12.094], [1.628, 5.979, 10.515], [5.533, 2.681, 6.961], [7.373, 4.471, 6.321], [2.384, 2.802, 9.177], [3.016, 9.439, 13.016], [9.3, 3.919, 10.604], [5.07, 4.921, 11.943], [10.433, 10.126, 8.852], [4.401, 10.049, 10.8], [8.735, 1.233, 10.044], [9.367, 8.111, 10.459], [3.28, 1.725, 9.968], [8.07, 7.466, 9.692], [9.747, 3.645, 5.672], [7.304, 3.575, 8.765], [9.928, 2.061, 6.052], [5.998, 6.128, 12.506], [0.323, 8.775, 12.608], [4.35, 5.27, 9.081], [6.373, 3.944, 7.472], [2.32, 8.399, 10.854], [0.784, 9.171, 7.84], [3.167, 4.187, 8.962], [1.974, 5.541, 12.061], [0.883, 4.372, 12.337], [6.188, 0.344, 5.942], [8.029, 0.079, 7.788], [1.421, 7.861, 8.525], [0.139, 3.354, 11.31], [2.064, 2.247, 7.713], [4.922, 0.519, 8.295], [6.006, 1.984, 12.191], [10.311, 8.581, 6.703], [8.949, 4.845, 6.454], [3.718, 6.763, 9.16], [1.94, 6.875, 12.987], [8.166, 7.739, 12.7], [8.536, 4.497, 9.32], [4.616, 0.839, 9.852], [1.906, 10.106, 7.156], [2.13, 1.106, 6.58], [8.838, 1.203, 11.665], [5.07, 1.144, 6.795], [5.334, 5.141, 7.812], [4.486, 9.816, 12.399], [5.548, 8.668, 12.7], [5.784, 1.653, 10.618], [7.971, 5.883, 9.872], [7.746, 10.481, 6.182], [3.649, 1.097, 5.996], [9.071, 6.394, 5.949], [5.262, 4.948, 10.351], [5.491, 3.468, 12.478], [9.815, 1.931, 7.681], [0.899, 1.515, 5.581], [5.192, 0.729, 13.082], [9.45, 4.824, 8.011], [9.256, 0.728, 8.62], [8.181, 7.773, 8.109], [7.981, 8.925, 5.742], [3.484, 5.01, 12.234], [7.587, 1.89, 12.423], [8.751, 1.072, 5.465], [1.889, 8.401, 12.42], [6.755, 7.948, 10.536], [1.084, 2.99, 10.068], [0.255, 0.584, 18.787], [6.939, 8.922, 24.09], [5.224, 7.307, 19.211], [8.689, 6.338, 22.992], [5.187, 1.086, 22.989], [3.334, 4.692, 20.351], [5.187, 6.336, 22.993], [8.135, 7.206, 16.969], [6.831, 4.556, 20.468], [5.192, 8.772, 20.706], [8.36, 4.053, 17.855], [5.952, 2.49, 14.763], [1.686, 10.217, 24.46], [8.722, 3.624, 19.998], [-0.058, 4.929, 22.512], [1.543, 6.122, 20.576], [-0.062, 8.925, 24.091], [1.687, 6.336, 22.996], [-0.066, 10.179, 22.507], [1.705, 8.819, 20.453], [1.613, 3.508, 20.54], [3.436, 10.174, 22.505], [-0.062, 3.672, 24.093], [6.939, 2.199, 22.701], [1.685, 2.523, 24.517], [1.143, 6.134, 17.451], [8.568, 7.285, 19.19], [2.219, 1.768, 16.96], [10.359, 8.39, 18.73], [8.689, 7.774, 24.518], [1.774, 0.858, 20.839], [5.187, 10.215, 24.462], [7.033, 9.954, 20.405], [-0.061, 7.455, 22.701], [6.967, 5.836, 18.953], [5.286, 0.817, 20.737], [8.686, 10.215, 24.466], [3.478, 9.86, 20.393], [8.689, 1.087, 22.991], [3.438, 8.922, 24.09], [10.373, 9.936, 20.478], [1.688, 7.776, 24.52], [3.518, 6.057, 18.912], [4.122, 0.005, 15.728], [6.94, 10.172, 22.506], [3.437, 7.448, 22.704], [5.201, 6.023, 20.862], [9.579, 5.614, 18.696], [3.598, 8.531, 18.76], [5.154, 2.11, 19.125], [-0.063, 2.207, 22.698], [1.696, 2.007, 19.081], [8.695, 6.072, 20.937], [6.939, 7.449, 22.702], [8.685, 4.965, 24.463], [1.894, 7.426, 18.889], [8.697, 0.705, 20.87], [3.464, 0.654, 18.759], [5.188, 2.523, 24.515], [3.434, 4.922, 22.51], [10.363, 4.712, 20.358], [4.992, 3.486, 20.643], [6.935, 4.923, 22.507], [3.437, 2.2, 22.702], [5.186, 4.964, 24.465], [3.436, 3.671, 24.093], [8.689, 2.523, 24.519], [1.685, 1.088, 22.987], [3.401, 3.344, 18.627], [5.188, 7.774, 24.516], [6.938, 3.671, 24.091], [1.688, 4.966, 24.472], [3.114, 3.296, 16.78], [6.759, 8.095, 14.993], [4.35, 4.179, 15.794], [5.557, 7.217, 17.063], [5.142, 2.284, 16.985], [6.839, 4.237, 16.374], [6.923, 8.482, 18.97], [6.822, 7.517, 16.324], [6.967, 0.381, 16.01], [7.811, 0.695, 17.241], [9.782, 4.621, 16.364], [6.661, 3.304, 18.824], [8.478, 2.069, 17.218], [1.763, 4.208, 16.124], [5.652, 3.392, 15.968], [1.642, 9.442, 17.032], [8.736, 8.731, 20.667], [0.555, 3.722, 18.278], [2.934, 0.129, 16.953], [0.057, 9.77, 17.595], [5.492, 0.814, 15.187], [6.891, 0.603, 18.524], [8.877, 10.091, 17.218], [0.655, 4.741, 17.016]]}, "run_times": ["melt and quench of 2 cells with the learned potential PET-MAD, 64 runs (168 atoms): 2,604 to 7,128 s each on 4 vCPUs (AMD EPYC, Intel Xeon).", "r²SCAN relaxation, 127 runs (168 atoms): 114 to 1,436 s each on 16 vCPUs (AMD EPYC, Intel Xeon).", "HSE06 single point, 4 runs (168 atoms): 409 to 771 s each on 16 vCPUs (AMD EPYC, Intel Xeon)."]}